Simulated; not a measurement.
{"property": "formation energy and charge levels of a defect in a 2D semiconductor or insulator", "host": "monolayer SnS₂ (1T)", "formula": "SnS2", "defect": "an adatom of Mg", "symbol": "Mg_ad", "series": ["Adatoms on monolayer SnS₂, with what is put in changing", "Monolayers with Mg as an adatom, with the host changing"], "method": "Plane-wave PAW DFT in our DFT code, on a free-standing monolayer that repeats only in its plane, with no symmetry and no vibrations. r²SCAN+rVV10 made 84 rough relaxations in a cell of 36 sites at one k-point, from different sites, remade bonds, random moves and net spins, and from the lowest neutral shapes among 120 relaxations in a learned potential. The search had no starts from the learned potential PET-MAD. In 3,051 other cases its starts gave a neutral form over 0.1 eV (4% of a typical gap) below the other first starts' in 1.0%, and such a form of another defect in 2.4%. That test covered only neutral states. r²SCAN+rVV10 relaxed the lowest few at each charge in the main cell of 108 sites at Γ, and HSE06, which has no dispersion here, relaxed the lowest few of those, and each charge's shape at the next. r²SCAN+rVV10 also tried HSE06's lowest. rev-vdW-DF2 relaxed only r²SCAN+rVV10's lowest, or failing that HSE06's. Each of these three functionals has its own lattice, which is held. Forces were brought under 0.025 eV/Å. The charges from −2 to +2 were tried. The screened hybrid is a single point on HSE06's structure. It is r²SCAN with a share of exact exchange that follows the sheet's calculated screening, from 13% at short range to 100% at long range. Spin–orbit coupling is only in the values that name it, which are single points with any moment along the normal. Each listed charge's lowest state in the main cell was tested by our DFT code's search for lower electronic states. A charged cell is corrected to a lone defect by our own form of the dielectric-slab correction (after Komsa and others, Phys. Rev. X 4, 031044), with r²SCAN+rVV10's static polarisabilities and the far atoms' potentials.", "lab_check_and_known_error": "This kind missed its lab check for levels, sites and ionisation energies, and passed it for the type of doping. The levels were measured by tunnelling in Mo and W dichalcogenides on substrates, while these sheets are free, and are themselves uncertain by 0.1 to 0.35 eV. With spin–orbit shifts added, HSE06's one-electron levels missed 21 measured depths by 0.30 eV on average (14% of the gap, against a mark of 10%), mostly by being shallower, and ordered 87% of clearly different pairs rightly. Its charge transition levels missed 12 by 0.29 eV (15%), the screened hybrid's by 0.27 (14%), and both ordered only 55% rightly. HSE06 had the measured type of doping in 24 of 26 cases, and the site, shape or spin in 10 of 14, some of them measured on thicker crystals, and two hosts' ionisation energies missed by 3% on average. Before doubtful measurements were set aside those were 25 of 29, 10 of 15 and, for three hosts, 6%. No formation energy was checked against a measurement. In r²SCAN+rVV10, and mostly in Mo and W dichalcogenides, a cell about twice as large moved formation energies and levels by 0.02 eV on average (under 1% of the mean energy or gap), though a shallow carrier's can move by 0.2. In that functional VASP repeated 49 formation energies to 0.02 eV on average (0.7% of their mean size), and 99 levels to under 0.01 eV (0.3% of the gap). In 59 cases from across this kind, a search with three times the starts found an HSE06 state that was over 0.1 eV lower (4% of a typical gap) at 10 of 195 charges, by up to 0.85 eV, though at none in a Mo or W dichalcogenide.", "definitions": "A defect counts as named while its guests stay near their sites and no other atom leaves its own by most of a bond. Other defects of the same atoms, such as swaps, weren't searched in full. Charge transition levels are thermodynamic, between the lowest shapes and spins found at each charge, and include the weakly screened energy of charging a sheet in vacuum. Of the band gaps, only the screened hybrid's and G₀W₀'s have that energy too, so a level just beyond another method's edge (a negative depth) can be inside a free sheet's gap. The screened hybrid's depths can be a few tenths of an eV too large, as its gap is mostly wider than G₀W₀'s and lacks spin–orbit coupling. A substrate or a dielectric would narrow the gap, and make donors and acceptors shallower. A carrier spreads over the cell if its mean weight on the outer half of the atoms is over 60% of that on all. A charge that is only such a carrier isn't counted, and a method that doesn't hold a charge has no value for its levels. A defect that is positive at mid-gap acts as a donor, and one that is negative as an acceptor, while a neutral one may still be a deep trap. There two charges are given where a level lies within 0.1 eV, and a neutral defect's spread carrier counts as given up. The screening length is 2π times the in-plane polarisability. One-electron levels are Kohn–Sham eigenvalues above that method's valence band, aligned by the far atoms with no charge correction. They're among the ten bands on either side of the last filled one, less those that spread over the cell. Without spin or spin–orbit coupling each holds two electrons. HSE06's solid reservoirs have r²SCAN+rVV10's cells, which are scaled to its own minimum unless they hold layers, chains or molecules. In a limit that is rich in one of the host's elements, the monolayer sets the other's, and no further compound is considered. A method in which the monolayer is unstable against its elements has no such limits. Heights count from the bent sheet, and nearest atoms are in Å from the defect's middle, with z along the normal. Moments are Hirshfeld's. A small v is a vacancy.", "notes": ["At the charge -1, HSE06 didn't hold a further electron at the defect.", "At the charge -2, r²SCAN+rVV10 didn't hold a further electron at the defect."], "host_values": {"lattice_constants_Å": {"HSE06": [3.66], "r²SCAN+rVV10": [3.655], "rev-vdW-DF2": [3.683]}, "bonds_in_HSE06_Å": {"Sn–S": [2.56]}, "band_gap_eV": {"HSE06": 2.52, "screened hybrid": 3.58, "r²SCAN+rVV10": 1.95, "rev-vdW-DF2": 1.48, "r²SCAN+rVV10 with spin–orbit coupling": 1.96, "G₀W₀ from r²SCAN, on HSE06's structure": 3.38}, "valence_band_from_the_vacuum_eV": {"HSE06": -7.44, "screened hybrid": -8.03, "r²SCAN+rVV10": -7.11, "rev-vdW-DF2": -6.95, "r²SCAN+rVV10 with spin–orbit coupling": -7.11}, "static_screening_length_in_r²SCAN+rVV10_Å": 46.2, "carriers_trapped_by_the_perfect_sheet": {"about": "In the same cells and methods, the sheet with no defect was searched for a pair of holes or of electrons that traps itself, from joined atoms and broken bonds, and in HSE06 for a single carrier, from a few distortions. A positive depth means that they are lower trapped than in the band, and a negative one that the state is metastable. No barrier to trapping was calculated, and none of this was checked against a measurement.", "states": [{"carriers": "two holes", "structure_in_HSE06": "Of the host's atoms, these have drawn together: S–S from 3.66 to 2.11 Å. Of the host's atoms, these have drawn apart: S–Sn from 2.56 to 3.73 Å and S–Sn from 2.56 to 3.74 Å. The sheet bends by 0.2 Å across the cell.", "transition": "(+2/0)", "above_the_valence_band_eV": {"HSE06": 0.08, "screened hybrid": 0.51, "r²SCAN+rVV10": -0.37}}]}, "formation_energy_eV_per_formula_unit": {"HSE06": -1.36, "r²SCAN+rVV10": -1.38, "rev-vdW-DF2": -1.11}}, "formation_energy_when_neutral_eV": {"caution": "Some of these results are doubtful; see the notes after them.", "from hcp Mg": {"HSE06": -0.54, "r²SCAN+rVV10": -0.6, "rev-vdW-DF2": -0.91}, "notes_on_the_results": {"caution": ["At the charge 0 the adatom has sunk in and pushed the atom under it towards the other face, nearly as a split interstitial, so this isn't a plain adatom's value."]}}, "energy_released_as_the_free_neutral_atom_joins_the_sheet_eV": {"HSE06": 2.06, "r²SCAN+rVV10": 2.42, "rev-vdW-DF2": 2.29}, "charge_with_the_Fermi_level_at_mid_gap": {"HSE06": "+2 or +1 or 0", "screened hybrid": "+1 or 0", "r²SCAN+rVV10": "+1 or 0", "rev-vdW-DF2": "0"}, "charges_stable_within_the_gap": {"HSE06": [2, 1, 0], "screened hybrid": [2, 1, 0]}, "charge_transition_levels": [{"transition": "(+2/+1)", "from_the_vacuum_eV": {"HSE06": -6.28, "screened hybrid": -6.37, "r²SCAN+rVV10": -6.37, "rev-vdW-DF2": -6.52, "r²SCAN+rVV10 with spin–orbit coupling": -6.37}, "above_the_valence_band_eV": {"HSE06": 1.17, "screened hybrid": 1.65, "r²SCAN+rVV10": 0.75, "rev-vdW-DF2": 0.42, "r²SCAN+rVV10 with spin–orbit coupling": 0.74}, "below_the_conduction_band_eV": {"HSE06": 1.36, "screened hybrid": 1.93, "r²SCAN+rVV10": 1.21, "rev-vdW-DF2": 1.06, "r²SCAN+rVV10 with spin–orbit coupling": 1.21}}, {"transition": "(+1/0)", "caution": "Some of these results are doubtful; see the notes after them.", "from_the_vacuum_eV": {"HSE06": -6.12, "screened hybrid": -6.14, "r²SCAN+rVV10": -6.14, "rev-vdW-DF2": -6.34, "r²SCAN+rVV10 with spin–orbit coupling": -6.13}, "above_the_valence_band_eV": {"HSE06": 1.32, "screened hybrid": 1.88, "r²SCAN+rVV10": 0.98, "rev-vdW-DF2": 0.6, "r²SCAN+rVV10 with spin–orbit coupling": 0.98}, "below_the_conduction_band_eV": {"HSE06": 1.2, "screened hybrid": 1.7, "r²SCAN+rVV10": 0.98, "rev-vdW-DF2": 0.88, "r²SCAN+rVV10 with spin–orbit coupling": 0.98}, "notes_on_the_results": {"caution": ["At the charge 0 the adatom has sunk in and pushed the atom under it towards the other face, nearly as a split interstitial, so this isn't a plain adatom's value."]}}], "agreement_of_the_methods": "HSE06, r²SCAN+rVV10 and rev-vdW-DF2 agree on the sign of the formation energy from the elements, and span 0.37 eV, or 41% of the largest. HSE06, screened hybrid, r²SCAN+rVV10 and rev-vdW-DF2 agree on its charge at mid-gap, though a level lies close to there. From the vacuum, the 4 functionals' (+2/+1) levels span 0.24 eV, or 10% of HSE06's gap. From the vacuum, the 4 functionals' (+1/0) levels span 0.22 eV, or 9% of HSE06's gap.", "states": [{"charge": 2, "method": "HSE06", "net_spin_μB": 0, "structure": "One Mg lies 1.26 Å beyond the sheet's outer plane of atoms, in line with a site of S on the sheet's far side along the normal, with 3 S at 2.39 Å.", "Bader_charges_e": ["Mg +1.68"], "one_electron_levels_in_the_gap_eV": {"HSE06": ["2.35: empty, 63% on S, 34% on Sn"], "r²SCAN+rVV10 with spin–orbit coupling": ["1.77 (×2): empty"]}, "charge_correction_eV": 2.69, "nearest_atoms": ["Mg 0.00 0.00 2.78", "S -1.81 1.05 1.62", "S 1.81 1.05 1.62", "S 0.00 -2.09 1.62", "Sn 1.86 -1.07 0.09", "Sn 0.00 2.14 0.09", "Sn -1.86 -1.07 0.09"], "next_states_found": [{"higher_by_eV": {"HSE06": 0.23}, "net_spin_μB": 0, "structure": "One Mg lies 1.30 Å beyond the sheet's outer plane of atoms, in line with a site of Sn along the normal, with 3 S at 2.41 Å and 1 Sn at 3.03 Å."}]}, {"charge": 1, "method": "HSE06", "net_spin_μB": 1, "structure": "One Mg lies 0.85 Å beyond the sheet's outer plane of atoms, in line with a site of Sn along the normal, with 3 S at 2.39 Å and 1 Sn at 2.94 Å. Of the host's atoms, these have drawn apart: S–Sn from 2.56 to 3.19 Å and S–Sn from 2.56 to 3.20 Å (×2).", "largest_moments_μB": ["Sn 0.30", "S 0.10", "S 0.10", "S 0.10", "S 0.07", "S 0.07", "S 0.07"], "Bader_charges_e": ["Mg +1.66"], "one_electron_levels_in_the_gap_eV": {"HSE06": ["1.15: up, filled, 64% on S, 33% on Sn", "2.07: down, empty, 61% on S, 36% on Sn"], "r²SCAN+rVV10 with spin–orbit coupling": ["1.02: filled", "1.52: empty"]}, "charge_correction_eV": 0.71, "nearest_atoms": ["Mg 0.00 0.00 2.24", "S 0.00 2.28 1.53", "S 1.98 -1.14 1.53", "S -1.98 -1.14 1.53", "Sn 0.00 0.00 -0.70"], "next_states_found": [{"higher_by_eV": {"HSE06": 0.18}, "net_spin_μB": 1, "structure": "One Mg lies 1.22 Å beyond the sheet's outer plane of atoms, in line with a site of S on the sheet's far side along the normal, with 3 S at 2.39 Å."}]}, {"charge": 0, "method": "HSE06", "net_spin_μB": 0, "structure": "One Mg lies 0.57 Å beyond the sheet's outer plane of atoms, in line with a site of Sn along the normal, with 3 S at 2.43 Å and 1 Sn at 2.72 Å. Of the host's atoms, these have drawn apart: S–Sn from 2.56 to 3.39 Å (×3).", "Bader_charges_e": ["Mg +1.65"], "one_electron_levels_in_the_gap_eV": {"HSE06": ["1.22: filled, 62% on S, 32% on Sn, 5% on Mg"], "r²SCAN+rVV10 with spin–orbit coupling": ["1.10 (×2): filled"]}, "nearest_atoms": ["Mg 0.00 0.00 1.97", "S 0.00 2.40 1.63", "S 2.08 -1.20 1.63", "S -2.08 -1.20 1.63", "Sn 0.00 0.00 -0.75"]}], "lowest_neutral_shapes_of_the_search": [{"method": "r²SCAN+rVV10, roughly, in the small cell", "above_the_lowest_eV": 0.0, "net_spin_μB": 0, "structure": "One Mg lies 0.56 Å beyond the sheet's outer plane of atoms, in line with a site of Sn along the normal, with 3 S at 2.42 Å and 1 Sn at 2.71 Å. Of the host's atoms, these have drawn apart: S–Sn from 2.57 to 3.38 Å and S–Sn from 2.57 to 3.41 Å (×2)."}, {"method": "r²SCAN+rVV10, roughly, in the small cell", "above_the_lowest_eV": 0.79, "net_spin_μB": 0, "structure": "One Mg lies 0.71 Å beyond the sheet's outer plane of atoms, in a hollow, with 3 S at 2.35 (×2) and 2.55 Å and 3 Sn at 2.85 and 3.29 (×2) Å. Of the host's atoms, these have drawn apart: S–Sn from 2.57 to 3.26 Å and S–Sn from 2.57 to 3.28 Å."}, {"method": "r²SCAN+rVV10, roughly, in the small cell", "above_the_lowest_eV": 0.91, "net_spin_μB": 0, "structure": "One Mg lies 1.20 Å beyond the sheet's outer plane of atoms, in line with a site of S on the sheet's far side along the normal, with 3 S at 2.38 Å."}], "run_times": ["r²SCAN+rVV10 single point in our DFT code (36 atoms): 12 s on 4 vCPUs (AMD EPYC).", "r²SCAN+rVV10 rough relaxations of the search, up to eight in turn, in our DFT code, 15 runs (37 atoms): 69 to 1,882 s each on 4 vCPUs (AMD EPYC 9755).", "relaxations with a learned potential, and not DFT (37 atoms): 7 s on one shared H100.", "r²SCAN+rVV10 single point in our DFT code, 5 runs (108 to 109 atoms): 27 to 133 s each on 16 vCPUs (AMD EPYC, AMD EPYC 9755).", "r²SCAN+rVV10 relaxation in our DFT code, 8 runs (109 atoms): 102 to 246 s each on 16 vCPUs (AMD EPYC 9755).", "HSE06 single point in our DFT code (108 atoms): 14 s on one H100.", "HSE06 relaxation in our DFT code, 10 runs (109 atoms): 13 to 23 s each on one H100.", "HSE06 search for a lower electronic state in our DFT code, 3 runs (109 atoms): 31 to 34 s each on one H100.", "r²SCAN+rVV10 search for a lower electronic state in our DFT code, 4 runs (109 atoms): 186 to 306 s each on 16 vCPUs (AMD EPYC 9755, Intel Xeon 6975P-C).", "screened hybrid single point in our DFT code (108 atoms): 26 s on one H200.", "screened hybrid single point with a search for a lower electronic state in our DFT code, 3 runs (109 atoms): 33 to 70 s each on one H100.", "rev-vdW-DF2 single point in our DFT code (108 atoms): 23 s on 16 vCPUs (AMD EPYC).", "rev-vdW-DF2 relaxation with a search for a lower electronic state in our DFT code, 3 runs (109 atoms): 137 to 198 s each on 16 vCPUs (AMD EPYC 9755, Intel Xeon 6975P-C).", "r²SCAN+rVV10 spin–orbit single point in our DFT code (108 atoms): 13 s on one H200.", "r²SCAN+rVV10 spin–orbit single point with a search for a lower electronic state in our DFT code, 3 runs (109 atoms): 11 to 23 s each on one H100."]}